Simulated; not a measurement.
{"formula": "Ga2TiI8", "space_group": "C2/m", "property": "magnetic ordering temperature, exchange couplings and magnons", "method": {"name": "r²SCAN+U+rVV10 (U = 1.4 eV on Ti) fit to collinear orders' energies, with a classical Monte Carlo", "program": "The DFT code and UppASD 6.0.2", "known_error": "On oxides and fluorides with a U it was mostly too low, and came within a quarter of the measured ordering temperature for 7 of 9 in our first test but only 1 of 11 in a second, where it gave 0.1 to 2 times the measured one, and it was far too high for a ferromagnetic iodide."}, "notes": ["These values belong to the calculated collinear order, which may well not be the real one, and another order would have others.", "The couplings are from the energies of collinear orders, with the relaxed crystal held. 10 runs were made, in cells of up to 22 atoms. The k-meshes have 12 to 16 points.", "The model leaves out anisotropy, which can hold a collinear order against a small gain.", "The Curie–Weiss temperature is much rougher than an ordering temperature, and can have the wrong sign where couplings compete.", "A coupling's neighbours are the number of such pairs that an atom of its first site has, on average.", "With the same couplings, quantum spins S would have mean-field and Curie–Weiss temperatures (S + 1)/S times as large as these classical ones.", "With a U the couplings and magnons may still be too strong. Classical spins order too low, which can hide that in the temperature.", "The values leave out spin–orbit coupling.", "The remaining notes are on the crystal's structure and ground state.", "In our tests on five chlorides and bromides, the gap in r²SCAN with a U was up to 1.5 eV too narrow.", "r²SCAN+U+rVV10 can choose the wrong magnetic order, or give one to a crystal that really has none."], "caution": "Some of these results are doubtful; see the notes after them.", "structure": {"cell": {"a": 14.488, "b": 8.645, "c": 6.875, "beta": 93.1}, "sites": [["Ga", "4i", 0.1742, 0, 0.6156], ["Ti", "2a", 0, 0, 0], ["I", "4i", 0.1743, 0, 0.2397], ["I", "4i", 0.3412, 0, 0.7376], ["I", "8j", 0.0835, 0.2305, 0.7539]], "relaxed_in": "r²SCAN+U+rVV10 (U = 1.4 eV on Ti)", "starting_structure": "a calculated one from the Open Quantum Materials Database"}, "values": {"neel_temperature_K": null, "mean_field_temperature_K": 27, "curie_weiss_temperature_K": -27, "model_keeps_the_order": false, "magnon_bandwidth_meV": null, "mean_spins_with_what_they_induce_μB": {"Ti": 2.0}, "chief_couplings": [{"pair": "Ti–Ti", "distance_Å": 6.88, "neighbours": 2, "spins": "opposed", "J_meV": -3.41}, {"pair": "Ti–Ti", "distance_Å": 8.44, "neighbours": 4, "spins": "opposed", "J_meV": -0.01}, {"pair": "Ti–Ti", "distance_Å": 8.64, "neighbours": 2, "spins": "parallel", "J_meV": -0.02}]}, "ground_state": {"method": "r²SCAN+U+rVV10", "program": "dft", "energy_above_hull_meV_per_atom": 0, "magnetic_order": "antiferromagnetic"}, "notes_on_the_results": {"notes": ["They are fitted to E = −Σ J e·e over pairs of unit vectors, so a positive J favours parallel spins. There are 3 couplings, out to 8.6 Å, which take in those of longer bonds. The fit misses the energies by 0.01 meV per spin, where those energies span 6.9 meV per spin.", "All of one atom's couplings add up to: Ti +6.81 meV. In such a sum each counts as positive where it favours this order. In the model, parallel spins lie 6.8 meV per spin above this order, with the structure held.", "Cooled in UppASD, the model ends in a spiral or canted state, 0.03 meV per spin below this order. That gain is 0.8% of the cooled state's energy. In that state the Ti–Ti pairs at 8.44 Å that are opposed in this order have a mean cosine of −0.11, and the Ti–Ti pairs at 8.64 Å that are parallel in this order have a mean cosine of −0.97.", "In a classical Monte Carlo (UppASD) the cooled state orders at 2.2 K, against 27 K in mean field. Since that state isn't the collinear order that was calculated, only the mean-field figure, which is nearly the same for both, is given as a value. Its couplings of over a twentieth of the strongest join the spins only into chains. The Monte Carlo's figure then rests on what little holds the order together, and on the shape of the sample that was simulated, so it isn't given as a value. Whether and where the real crystal orders would also depend on quantum fluctuations and on the anisotropy, which is left out.", "The remaining notes are on the crystal's structure and ground state.", "The crystal's relaxation moved far from the starting structure."]}, "run_times": {"this_property": ["r²SCAN+U+rVV10 single point, 10 runs (22 atoms, spin-polarised): from 13 s (16 k-points) to 27 s (12 k-points) on 16 vCPUs (Intel Xeon), summing to 3.1 min.", "UppASD, classical Heisenberg Monte Carlo temperature scan with the model's ground state (2 spins and 8 couplings per cell, supercells of some thousands of spins): 45 s on 16 vCPUs (AMD EPYC).", "Together these used 62 vCPU-minutes."]}}